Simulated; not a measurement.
{"property": "XPS core-level shifts at a defect", "host": "germanium", "formula": "Ge", "space_group": "Fd-3m", "defect": "Bi on a site of Ge next to an interstitial F", "symbol": "Bi_Ge–F_i(0)", "charge": 0, "series": ["Core-level shifts of F in germanium", "Core-level shifts of Bi in germanium", "Core-level shifts of the host's atoms around a guest on a site of Ge next to an interstitial F in germanium"], "method": "Every value is calculated by DFT, and not measured, in the plane-wave PAW program VASP 6.6.1. The cell has 216 sites, on the measured lattice (at 298 K, doi:10.1107/S0021889875010965), with one mean-value k-point, a cutoff of 410 eV, a finer grid for the density than usual and the PAW files Bi_d, F and Ge_GW. The Ge that gets a hole has Ge_d_GW instead, whose d shell is in the valence, both with the hole and without, but not in the relaxation or the table of atoms. The start is the lowest state of this charge in an earlier search of many sites, shapes and spins, in r²SCAN and HSE06. Its relaxation is in the meta-GGA r²SCAN, as a closed shell. That state's bonds, charges and core levels are used to choose at most three atoms, within 5.5 Å of the defect. On that structure, r²SCAN, the screened hybrid HSE06 and the GGA PBEsol give each one's binding energy as the difference of two total energies (ΔSCF), without and with a whole core hole. Its electron leaves the cell, the valence electrons relax, and the atoms and the other core electrons are held. The hole has no spin, and there is no spin–orbit coupling. Such an energy holds a constant of the PAW file, so only its shift is given, from a reference in the same supercell. Our own code aligns each cell with the perfect one by its far atoms' core levels, and takes out the potential of a charged defect's images, as Kumagai and Oba's point charges (Phys. Rev. B 89, 195205) in the crystal's calculated static permittivity. Bader charges are from critic2, with the smooth valence density summed in the whole density's basins, so they can differ from all-electron ones. The warm-ups start from neutral atoms' density, which in a charged cell draws a harmless warning from VASP's mixer (BRMIX).", "definitions": "A positive shift is to a higher binding energy. It's that between two peaks of one sample, with one Fermi level, in the limit of few defects. A defect that moves the Fermi level also moves all the peaks together, which isn't counted. A charged defect's own potential is counted, with no screening by free carriers or by a nearby defect of the other sign. The initial-state part is from the Kohn–Sham core level in the ground state, and the screening part is the rest, which is negative where the electrons screen the hole better than at the reference. The final state is the one that an SCF with a closed shell reached, and there are no satellites, widths or intensities. Few atoms lie beside a dilute defect, so a shift doesn't show that its peak could be seen. A small v is a vacancy.", "lab_check": "This method missed its lab check, whose mark was a mean miss of 25%. On 36 shifts of a host's atom with one or two known bonds changed, r²SCAN's mean miss was 0.63 eV, or 56% of the measured shifts' mean size (59% in HSE06 and 52% in PBEsol). Of the 34 that were measured at 0.3 eV or more, it gave 33 the right sign and 1 almost no shift, but it gave the smaller shift of Si–H in silicon the wrong sign. All are lines of O, C, Si, Ge or As, so no metal's line was checked, and none was measured at a lone defect in a bulk crystal. They are of the same bond at a surface, at an interface or in a film, where its strain, screening and charge differ. Our shift was too large in 13 of the 14 where our defect was charged (mostly O–H), and too small in 15 of the 22 where it was neutral. On 6 shifts between two forms of a guest, mostly in heavily doped or implanted samples, r²SCAN's mean miss was 2.55 eV (89%), with every sign right. Most of that miss is from two shifts in SiO₂ between forms of opposite charge, which it made about 2.5 times too large.", "known_error": "In our tests in r²SCAN, a cell about twice as large moved 35 shifts at 16 charged defects by a mean 0.02 eV (1.5% of their mean size) and at most 0.08, and 12 shifts at 6 neutral ones by a mean 0.04 eV (6%) and at most 0.15, at a deep defect in silicon. A cutoff of 600 eV with harder PAW files for the light elements moved 20 shifts by a mean 0.01 eV (0.7%). Like atoms' core levels in the perfect cells differ by up to 0.04 eV, and mostly by under 0.01, so a shift of under 0.1 eV means little. Searching 61 defects again, with three times the random moves, found a lower state at 7 of their 183 stable charges (4%).", "notes": ["With one k-point, atoms that should be alike beside a deep defect in silicon can differ in their places and shifts, and the most shifted of them is the one given. This host's narrow gap probably gives it the same error.", "Bi's PAW file holds its 5s and 5p shells frozen. It wasn't tested, but in our tests on gas molecules such files made W's and Pt's 4f shifts 31 and 4% larger than all-electron ΔSCF's in PySCF."], "lines": [{"line": "F 1s", "atom": "F1", "which": "the defect's own F", "neighbours_in_r²SCAN": "4 Ge at 1.94 to 2.51 Å", "Bader_charge_in_r²SCAN_e": -0.82, "against": "the line of F_i(-1) in the same crystal", "shift_eV": {"r²SCAN": 1.33, "HSE06": 1.35, "PBEsol": 1.25}, "agreement_between_methods": "The three methods agree on the sign. They span 0.10 eV, or 8% of their mean size.", "parts_in_r²SCAN_eV": {"initial_state": 1.19, "screening": 0.14}, "alignment_and_images_included_in_r²SCAN_eV": 0.19, "reference_sites_in_r²SCAN": [{"neighbours": "10 Ge at 2.37 to 2.86 Å", "Bader_charge_e": -0.85}]}, {"line": "Bi 4f", "atom": "Bi2", "which": "the defect's own Bi", "neighbours_in_r²SCAN": "4 Ge at 2.68 to 2.80 Å", "Bader_charge_in_r²SCAN_e": 0.03, "against": "the line of Bi_Ge(+1) in the same crystal", "shift_eV": {"r²SCAN": -0.48, "HSE06": -0.49, "PBEsol": -0.44}, "agreement_between_methods": "The three methods agree on the sign. They span 0.05 eV, or 11% of their mean size.", "parts_in_r²SCAN_eV": {"initial_state": -0.48, "screening": 0.0}, "alignment_and_images_included_in_r²SCAN_eV": -0.14, "reference_sites_in_r²SCAN": [{"neighbours": "4 Ge at 2.68 to 2.69 Å", "Bader_charge_e": 0.04}]}, {"line": "Ge 2p", "atom": "Ge3", "which": "the Ge whose bonds the defect changes most, or one of several such, which is on or near a site of its own, 1.9 Å from the nearest part of the defect", "neighbours_in_r²SCAN": "1 F at 1.94 Å, 3 Ge at 2.45 Å and 1 Bi at 2.80 Å", "Bader_charge_in_r²SCAN_e": 0.37, "against": "the line of Ge in the perfect crystal", "shift_eV": {"r²SCAN": 0.23, "HSE06": 0.24, "PBEsol": 0.2}, "agreement_between_methods": "The three methods agree on the sign. They span 0.04 eV, or 18% of their mean size.", "parts_in_r²SCAN_eV": {"initial_state": 0.1, "screening": 0.13}, "alignment_and_images_included_in_r²SCAN_eV": 0.06, "reference_sites_in_r²SCAN": [{"neighbours": "4 Ge at 2.45 Å", "Bader_charge_e": 0.0}]}], "structure_in_r²SCAN": {"shape": "One F lies between the sites, with 4 Ge at 1.94 to 2.51 Å. One Bi lies on a 4-fold site of Ge, with 4 Ge at 2.68 to 2.80 Å. Those two atoms are 4.75 Å apart.", "largest_force_eV_per_Å": 0.04, "triplet_above_the_closed_shell_at_this_structure_and_k_point_eV": 0.69, "nearest_and_most_shifted_atoms": {"columns": "atom, x, y and z (Å from the defect's middle), Bader charge (e), and initial-state shift (eV; Bi 4f, F 1s and Ge 2p) from its own site in the perfect crystal, or for one of the defect's own atoms from its reference. The initial-state shifts of Ge are rough here, with the d shell frozen, which has moved them by up to 0.6 eV, or more than their size", "rows": ["F1 1.371 1.370 -1.371 -0.82 +1.19", "Bi2 -1.370 -1.370 1.371 +0.03 -0.48", "Ge3 0.249 0.248 -0.249 +0.37 +0.11", "Ge4 2.836 -0.051 -2.836 +0.12 -0.10", "Ge5 -0.051 2.836 -2.835 +0.12 -0.10", "Ge6 2.836 2.836 0.052 +0.12 -0.10", "Ge7 0.036 -2.985 2.985 -0.03 +0.12", "Ge8 -2.985 -2.985 -0.035 -0.03 +0.12", "Ge9 -2.985 0.036 2.986 -0.03 +0.12", "Ge10 1.374 1.374 -4.225 +0.05 -0.10", "Ge11 4.225 1.374 -1.374 +0.05 -0.10", "Ge12 1.374 4.225 -1.374 +0.05 -0.10", "Ge13 -1.528 1.437 -1.437 +0.01 -0.12", "Ge14 1.437 -1.528 -1.437 +0.01 -0.12", "Ge15 1.437 1.437 1.528 +0.01 -0.12", "Ge16 1.396 -1.465 4.327 +0.00 +0.04", "Ge17 4.233 -1.472 -4.232 -0.03 -0.17", "Ge18 -1.472 4.233 -4.233 -0.02 -0.17", "Ge19 4.233 4.233 1.472 -0.02 -0.17"]}, "references": {"Bi_Ge(+1)": "One Bi lies on a 4-fold site of Ge, with 4 Ge at 2.68 to 2.69 Å.", "F_i(-1)": "One F lies between the sites, with 10 Ge at 2.37 to 2.86 Å."}, "primitive_cell_Å": ["0.0000 2.8289 -2.8289", "-2.8285 -2.8288 0.0000", "0.0000 2.8289 2.8289"], "supercell_matrix": [[3, 6, 3], [3, 0, 3], [3, 0, -3]], "nearest_image_Å": 17}, "run_times": ["r²SCAN relaxation in VASP, with core levels and a triplet's single point, 3 runs (216 to 217 atoms): 1,741 to 2,688 s each on 16 vCPUs (AMD EPYC).", "r²SCAN relaxation of the perfect cell in VASP, with core levels (216 atoms): 403 s on 16 vCPUs (AMD EPYC).", "r²SCAN single point in VASP, and its Bader charges in critic2, 4 runs (216 to 217 atoms): 897 to 1,268 s each on 16 vCPUs (AMD EPYC, Intel Xeon).", "r²SCAN single points without a core hole and with each, in VASP, from a semilocal warm-up, 5 runs (216 to 217 atoms): 749 to 1,688 s each on 16 vCPUs (AMD EPYC, Intel Xeon).", "HSE06 single point without a core hole, in VASP, from a semilocal warm-up, 6 runs (216 to 217 atoms): 1,335 to 3,334 s each on 16 vCPUs (AMD EPYC, Intel Xeon).", "HSE06 single point with a core hole, in VASP, from a semilocal warm-up, 6 runs (216 to 217 atoms): 1,564 to 2,285 s each on 16 vCPUs (AMD EPYC, Intel Xeon).", "PBEsol single points without a core hole and with each, in VASP, from a semilocal warm-up, 5 runs (216 to 217 atoms): 379 to 1,059 s each on 16 vCPUs (AMD EPYC).", "PBEsol single point without a core hole, in VASP, from a semilocal warm-up (216 atoms): 180 s on 16 vCPUs (AMD EPYC)."]}